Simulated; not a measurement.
{"formula": "LuAgS2", "space_group": "I4_1/amd", "property": "orbital make-up of the electronic states", "method": {"name": "r²SCAN, with Löwdin's projections of the states", "program": "our DFT code", "known_error": "In our tests on 61 crystals, our DFT code and VASP agreed within 0.05 eV on a centre and 1 point on a share nine times in ten, but another choice of orbitals often changes a share by 10 to 60% of itself, and typically moves a centre by 0.1 eV, or by 0.3 for an early metal's d and 0.7 for a metal's p."}, "notes": ["Our DFT code projects the states on free atoms' orbitals, made orthogonal by Löwdin's method, and our own script averages over energy, so counts and shares are approximate.", "A shell's centre is the mean energy of the middle 80% of its filled states, over all its element's atoms, and its marks are the means around their 10% and 90% points. Its count includes its share of the bonds, so a formally empty shell has one too.", "Energies are from the valence-band top, and states are counted down to −12 eV, or −17 for Lu 5d and S 3p. A shell may have gaps between its marks, so its centre is a mean and needn't be a level. Weight in a distant band can pull a mark far out, and the centre too.", "The shares of the highest filled and the lowest empty state are means over any states that are degenerate with them. Those within 0.3 eV can differ, since a flatter band nearby can outweigh that state.", "The d shell of Lu is wide enough to take in part of the neighbours' states, so its weight in the filled states can be too high.", "r²SCAN puts Lu's filled 4f levels too high, so their centre is too shallow.", "These states are calculated without spin–orbit coupling, which would split Lu 4f.", "The remaining notes are on the crystal's structure and ground state.", "r²SCAN puts Cu's and Ag's filled d levels too high, so such a compound's gap is typically 0.6 to 1.1 eV too narrow, and can close."], "caution": "Some of these results are doubtful; see the notes after them.", "structure": {"origin_choice": 2, "cell": {"a": 5.347, "c": 11.778}, "sites": [["Ag", "4a", 0, 0.75, 0.125], ["Lu", "4b", 0, 0.25, 0.375], ["S", "8e", 0, 0.25, 0.1479]], "relaxed_in": "r²SCAN", "starting_structure": "a calculated one from the Materials Project"}, "values": {"filled_shells": {"Ag 4d": {"electrons_per_atom": 9.9, "centre_eV": -3.85, "lower_mark_eV": -5.0, "upper_mark_eV": -2.3}, "Lu 5d": {"electrons_per_atom": 1.9, "centre_eV": null, "lower_mark_eV": null, "upper_mark_eV": -2.5}, "Lu 4f": {"electrons_per_atom": 14.0, "centre_eV": -5.4, "lower_mark_eV": -5.5, "upper_mark_eV": -5.3}, "S 3p": {"electrons_per_atom": 4.8, "centre_eV": -3.72, "lower_mark_eV": -5.5, "upper_mark_eV": -1.7}}, "shares_within_0.3_eV_of_the_valence_band_top_percent": {"S 3p": 62, "Ag 4d": 30, "Lu 5d": 5, "the rest": 3}, "shares_within_0.3_eV_of_the_conduction_band_bottom_percent": {"Lu 5d": 7, "S 3p": 5, "Ag 4d": 1, "the rest": 88}, "shares_of_the_highest_filled_state_percent": {"S 3p": 65, "Ag 4d": 29, "Lu 5d": 3, "the rest": 3}, "shares_of_the_lowest_empty_state_percent": {"Lu 5d": 6, "S 3p": 1, "the rest": 93}}, "ground_state": {"method": "r²SCAN", "program": "our DFT code", "energy_above_hull_meV_per_atom": 25, "magnetic_order": "none"}, "notes_on_the_results": {"notes": ["Part of Lu 5d lies far down, among the s bands, which pull its lower mark down to −13.4 eV, and can pull its centre too, which comes out at −5.46 eV, so neither is given as a value.", "The rest of the states lies in shells that aren't named, such as most elements' outer s, or in no orbital, as between the atoms. At the conduction-band bottom it is so large that the named shells are a poor description. Most metals' empty p shells aren't projected on, so their neighbours' counts and shares take in part of that weight.", "The remaining notes are on the crystal's structure and ground state.", "The crystal lies 25 meV per atom above another structure of this formula, one built by analogy in space group Pnma."]}, "run_times": {"this_property": ["Our DFT code, r²SCAN single point with density of states (8 atoms, 5×5×5 k-mesh, 12×12×12 k-mesh for the density of states): 8 s on 16 vCPUs (AMD EPYC)."]}}